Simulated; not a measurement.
{"formula": "YRhNpO6", "space_group": "P-31c", "property": "magnetic ground state among collinear orders", "method": {"name": "r²SCAN+U (U = 1 eV on Np)", "program": "dft", "known_error": "Our tests don't give its error for the magnetic order of a compound of Np or Pu, and it can choose the wrong order, or give one to a crystal that really has none."}, "notes": ["The moments are spins alone, and a site's is that within a sphere whose radius is about 0.4 of its atom's shortest bond.", "The values with spin–orbit coupling rest on a further run, with no atom moved and the spins started along c. All the others leave it out. A small change in an actinide's spin doesn't show that the coupling matters little.", "The moments on neptunium are the spins alone, without the orbital moment, which opposes the spin and is usually as large or larger. The real moments on neptunium, and their order, may be quite different, or they may vanish."], "caution": "Some of these results are doubtful; see the notes after them.", "values": {"magnetic_order": "antiferromagnetic", "kind_of_order_is_decided_in_this_method": false, "net_moment_μB_per_formula_unit": 0.0, "site_moments_μB": {"Rh": [0.03, -0.03], "Np": [1.12, -1.12], "O": [0.05, -0.05]}, "with_spin_orbit": {"sizes_of_spin_moments_μB": {"Np": 1.02}}, "without_it_on_the_same_k_points": {"sizes_of_spin_moments_μB": {"Np": 1.12}}, "list_of_orders": [{"order": "spins opposed in 2/3 of the Np–Np pairs at 5.23 Å and 1/3 at 5.89 Å", "energy_meV_per_magnetic_atom": -0.2}, {"order": "the ground state's order (spins opposed in none of the Np–Np pairs at 5.23 Å and all at 5.89 Å)", "energy_meV_per_magnetic_atom": -0.2}, {"order": "spins opposed in none of the Np–Np pairs at 5.23 Å and half at 5.89 Å", "energy_meV_per_magnetic_atom": -0.1}, {"order": "parallel spins", "energy_meV_per_magnetic_atom": 0}]}, "structure": {"cell": {"a": 5.226, "c": 10.115}, "sites": [["Y", "2b", 0, 0, 0], ["Rh", "2c", "1/3", "2/3", 0.25], ["Np", "2d", "2/3", "1/3", 0.25], ["O", "12i", 0.0079, 0.3505, 0.1366]], "relaxed_in": "r²SCAN+U (U = 1 eV on Np)", "starting_structure": "a calculated one from the Alexandria database"}, "ground_state": {"method": "r²SCAN+U", "program": "dft", "energy_above_hull_meV_per_atom": 51}, "notes_on_the_results": {"notes": ["By their coarse meshes of k-points, the list's energies can be several meV off.", "The lowest orders that were compared lie within 1 meV per magnetic atom of each other, so in this method the crystal would order only below about 10 K, if at all, unless other pairs of spins couple more strongly.", "The magnetic order is undecided, since the lowest states are too close to rank with confidence. One of them has a net moment of 1.0 μB per formula unit, and the values are for another. Spins are parallel out to 5.23 Å, and opposed in all of the Np–Np pairs at 5.89 Å and in all at 7.87 Å. The spins form alternating (001) layers, 5.1 Å apart.", "This is the lowest state found from seven collinear starts. The list's distances and energies, per Np, are from rougher runs with fewer k-points, on the structure relaxed from parallel spins. With the full k-points, and relaxed only where that promised a gain, this state lies 0.2 meV per Np below parallel spins. Relaxing this order promised next to no gain, so its structure is the one to which the parallel start relaxed. The order that is lowest in the list has no final run to set against this one, so the pattern of the opposed spins is in doubt. The list leaves out further states, from 0.0 up.", "The electrons with a U may settle in several states, and this is the lowest that a search found in this cell."]}}